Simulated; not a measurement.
{"molecule": "YOCl", "what": "How chlorooxoyttrium ionises, takes up an electron and breaks into ions, in the gas", "formula": "ClOY", "about": "Each species is calculated as one molecule in vacuum, in its lowest form found. Molecules are chosen to fill series, and some have never been made.", "series": ["The ions of MOCl, in the gas", "The ions of Y(O)X, in the gas", "Ions by the loss of O from MOCl, in the gas", "Ions by the loss of O from Y(O)X, in the gas", "Ions by the loss of Cl from MOCl, in the gas", "Ions by the loss of X from Y(O)X, in the gas"], "method": {"program": "PySCF 2.15.1, with density fitting. Our own code converges most of its orbitals, by direct minimisation, moves the atoms, and does some of its sums in a faster order.", "structures": "Relaxed in ωB97X-D3(BJ) and def2-TZVP (def2-SVP on C and H past 12 atoms), with core potentials beyond Kr, and with diffuse s and p functions for an anion. Differences of its forces gave the harmonic vibrations. Hirshfeld's charges and spins rest on spherical, spin-restricted Hartree–Fock atoms in their ground configurations, with fractional fillings.", "search": "A neutral's shapes, conformers and spins were searched with the learned potential OrbMol-v2, and then with DFT. Each ion was relaxed in its likely spins, first in def2-SVP, from the neutral's structure, from forms that the potential proposed and, with up to 8 atoms, from stretched and bent ones. It's the lowest form that any start reached, even if its bonds changed. Other isomers weren't searched for, and may lie lower.", "energies": "Differences of single points on those structures, with all electrons and scalar relativity (X2C), in x2c-TZVPPall with diffuse s, p and d functions (on H, x2c-TZVPall with a diffuse s). Each electronic state is the lowest found in ωB97X-D3(BJ), and the other methods start from it. Open shells are unrestricted, and so is a singlet where that was found to lower it. The main method is ωB97M-V, whose VV10 term is added after convergence, and B2GP-PLYP is a double hybrid. Each species has the spin that is lowest in ωB97M-V, unless all three other functionals put another lower. PBE0, and r²SCAN more so, tend to spread a hole or an extra electron too widely, which makes such ions too stable. An anion counts only if it holds its electron, in ωB97M-V and at its own structure, since the energy of one that doesn't depends on the basis.", "CCSD(T)": "On BHandHLYP's determinant of the same state, in x2c-QZVPPall with diffuse s to f functions (on H, x2c-TZVPPall with diffuse s and p). The empty orbitals are cut to the natural ones with fillings over about 10⁻⁴, and MP2 adds the rest. The valence is correlated, with the outer core of groups 1 to 12 and the filled d shell of groups 13 and 14. It isn't extrapolated to a complete basis.", "shared_terms": "Every method's value includes the same spin–orbit shift, from two-component X2C with Boettger's screening, in a split-valence basis, with 30% exact and 70% non-collinear Slater exchange, whose spin part is scaled where a transition metal's spin would otherwise change. In tests that scaling itself lowered a state by up to 0.14 eV (2% of an ionisation energy), and which states had it isn't recorded. The shift can also miss much of a degenerate level's lowering, which matters most in small radicals of heavy metals. Adiabatic values and thresholds are for 0 K, with the same unscaled zero-point energies. Vertical ones have none. An affinity is positive where the anion lies below the neutral.", "neutrals_whose_search_was_refined_in_PBE0-D3(BJ)_in_dft": ["YCl"]}, "checks_against_measurements": ["On 24 measured vertical ionisation energies of transition metals' compounds (d⁰ and d¹⁰ halides and oxides, metallocenes and two carbonyls), ωB97M-V is off by a mean of 0.22 eV (2.3%), which passes the limit of 5% that was set beforehand, as do its trends. It had no case like this one, so this counts as unchecked.", "On 23 measured adiabatic ionisation energies of transition metals' compounds (small oxides, carbonyls, Cp compounds and three monofluorides), ωB97M-V is off by a mean of 0.22 eV (2.9%), which passes the limit of 5% that was set beforehand, as do its trends. It had no case like this one, so this counts as unchecked.", "On 36 measured adiabatic electron affinities of transition metals' compounds (mostly oxides and carbonyls, with only two halides), ωB97M-V is off by a mean of 0.20 eV (9.8%), which passes the limit of 12% that was set beforehand, as do its trends. It had no case like this one, so this counts as unchecked.", "On 14 measured vertical detachment energies (two thirds of them of metal halides' closed-shell anions), ωB97M-V is off by a mean of 0.13 eV (2.7%), but that is too few to judge. It gave no value for 1 more. Its mean signed error is -2.0%, and its largest is 0.22 eV. Its differences between related molecules are 17% off, and 5 of the 5 that are clearly not zero have the right sign. The other methods' mean errors are PBE0-D3(BJ) 11.1% on 14, r²SCAN-D4 15.0% on 14, B2GP-PLYP-D3(BJ) 5.4% on 14, CCSD(T) 1.2% on 14.", "On 16 measured thresholds of dissociative ionisation (of halomethanes, three hydrides and three carbonyls), ωB97M-V is off by a mean of 0.25 eV (2.1%), which passes the limit of 3% that was set beforehand, as do its trends. It had no case like this one, so this counts as unchecked.", "Vertical affinities and the other thresholds have no check of their own."], "check_of_the_search": "120 of these molecules, of up to 25 atoms, were drawn at random and calculated again from other starts, with twice the search. Of 63 main-group ones, 59 kept their ionisation energies and adiabatic affinity within 0.05 eV (about 0.5% of an ionisation energy), and in 1 a value changed by over 0.2 eV or only one search found the ion. Of 57 with a transition metal, 54 kept their ionisation energies and adiabatic affinity within 0.05 eV (about 0.5% of an ionisation energy), and in none a value changed by over 0.2 eV or only one search found the ion.", "check_in_a_second_code": "Psi4 1.11 repeated ωB97M-V's single points for 56 small molecules drawn at random, from its own first guess and with no search for the electronic state. Of 99 adiabatic ionisation energies and affinities, 88 agree within 0.02 eV (about 0.2% of an ionisation energy, or 1% of an affinity), and 9 differ by over 0.1 eV. In 8 of those Psi4's total energies are the higher, as they would be if it stopped in a higher state. The median difference is 0.3 meV. ", "ionisation": {"vertical_ionisation_energy": {"eV": {"ωB97M-V": 9.31, "PBE0-D3(BJ)": 9.19, "r²SCAN-D4": 9.07, "B2GP-PLYP-D3(BJ)": 9.52, "CCSD(T)": 9.45}, "agreement": "They agree on its sign, and span 0.45 eV (5% of ωB97M-V's).", "of_which_eV": {"spin–orbit": 0.0}}, "adiabatic_ionisation_energy": {"eV": {"ωB97M-V": 8.8, "PBE0-D3(BJ)": 8.76, "r²SCAN-D4": 8.75, "B2GP-PLYP-D3(BJ)": 9.0, "CCSD(T)": 9.0}, "agreement": "They agree on its sign, and span 0.25 eV (3% of ωB97M-V's).", "of_which_eV": {"zero-point": -0.01, "spin–orbit": 0.0}}, "the_ion's_relaxation_from_the_neutral's_structure_in_ωB97M-V_eV": -0.5, "the_orbital_that_is_emptied_in_ωB97M-V": {"percent_on": {"O 2p": 77, "Cl 3p": 8, "Y 4d": 4, "beyond the free atoms' filled and partly filled shells": 6}, "rms_radius_Å": 1.5, "without_that_electron_it_is_a": "doublet"}}, "attachment": {"vertical_electron_affinity": {"eV": {"ωB97M-V": 1.19, "PBE0-D3(BJ)": 1.32, "r²SCAN-D4": 1.27, "B2GP-PLYP-D3(BJ)": 1.28, "CCSD(T)": 1.33}, "agreement": "They agree on its sign, and span 0.14 eV (12% of ωB97M-V's).", "of_which_eV": {"spin–orbit": 0.0}}, "adiabatic_electron_affinity": {"eV": {"ωB97M-V": 1.28, "PBE0-D3(BJ)": 1.4, "r²SCAN-D4": 1.37, "B2GP-PLYP-D3(BJ)": 1.4, "CCSD(T)": 1.44}, "agreement": "They agree on its sign, and span 0.16 eV (12% of ωB97M-V's).", "of_which_eV": {"zero-point": 0.01, "spin–orbit": 0.0}}, "anion's_vertical_detachment_energy": {"eV": {"ωB97M-V": 1.34, "PBE0-D3(BJ)": 1.46, "r²SCAN-D4": 1.41, "B2GP-PLYP-D3(BJ)": 1.42, "CCSD(T)": 1.47}, "agreement": "They agree on its sign, and span 0.13 eV (10% of ωB97M-V's).", "of_which_eV": {"spin–orbit": 0.0}}, "the_ion's_relaxation_from_the_neutral's_structure_in_ωB97M-V_eV": -0.09, "the_extra_electron's_orbital_in_the_relaxed_anion_in_ωB97M-V": {"percent_on": {"Y 5s": 62, "Y 4d": 8, "beyond the free atoms' filled and partly filled shells": 26}, "rms_radius_Å": 2.6, "without_that_electron_it_is_a": "singlet"}}, "breaking": {"a_threshold_is": "The least energy that an electron has to bring, for two parts at rest in their lowest forms. An ion can appear later than that, since no barrier or rate of breaking is calculated, and attachment happens only at the molecule's resonances, which aren't calculated either. A negative threshold means that the step gives out energy. To break a bond into neutrals or an ion pair, an electron usually has to excite the molecule first, which can take several eV more than the energy given. Only the breaks that are listed were calculated, and another, such as one within a ligand or the loss of H2 or HX, may need less.", "breaks": [{"parts": [{"species": "YCl", "name": "yttrium monochloride", "spins": {"YCl": "singlet", "YCl⁺": "doublet", "YCl⁻": "doublet"}, "in_ωB97M-V_eV": {"adiabatic ionisation energy": 6.6, "adiabatic electron affinity": 0.51}}, {"species": "O", "name": "oxygen atom", "spins": {"O": "triplet", "O⁺": "quartet", "O⁻": "doublet"}, "in_ωB97M-V_eV": {"adiabatic ionisation energy": 13.79, "adiabatic electron affinity": 1.47}}], "thresholds": [{"bond dissociation energy at 0 K": "YOCl → YCl + O", "eV": {"ωB97M-V": 6.49, "PBE0-D3(BJ)": 6.66, "r²SCAN-D4": 7.13, "B2GP-PLYP-D3(BJ)": 6.58, "CCSD(T)": 6.49}, "agreement": "They agree on its sign, and span 0.64 eV (10% of ωB97M-V's).", "of_which_eV": {"zero-point": -0.06, "spin–orbit": 0.0}}, {"dissociative ionisation": "e⁻ + YOCl → YCl⁺ + O + 2 e⁻", "eV": {"ωB97M-V": 13.09, "PBE0-D3(BJ)": 13.03, "r²SCAN-D4": 13.32, "B2GP-PLYP-D3(BJ)": 13.1, "CCSD(T)": 13.15}, "agreement": "They agree on its sign, and span 0.29 eV (2% of ωB97M-V's).", "of_which_eV": {"zero-point": -0.06, "spin–orbit": 0.0}, "dissociation_energy_of_YOCl⁺_into_these_in_ωB97M-V_eV": 4.29}, {"dissociative ionisation": "e⁻ + YOCl → YCl + O⁺ + 2 e⁻", "eV": {"ωB97M-V": 20.27, "PBE0-D3(BJ)": 20.48, "r²SCAN-D4": 20.82, "B2GP-PLYP-D3(BJ)": 20.23, "CCSD(T)": 19.99}, "agreement": "They agree on its sign, and span 0.83 eV (4% of ωB97M-V's).", "of_which_eV": {"zero-point": -0.06, "spin–orbit": 0.0}, "dissociation_energy_of_YOCl⁺_into_these_in_ωB97M-V_eV": 11.48}, {"dissociative attachment": "e⁻ + YOCl → YCl⁻ + O", "eV": {"ωB97M-V": 5.98, "PBE0-D3(BJ)": 5.89, "r²SCAN-D4": 6.11, "B2GP-PLYP-D3(BJ)": 6.11, "CCSD(T)": 5.93}, "agreement": "They agree on its sign, and span 0.22 eV (4% of ωB97M-V's).", "of_which_eV": {"zero-point": -0.07, "spin–orbit": -0.04}, "dissociation_energy_of_YOCl⁻_into_these_in_ωB97M-V_eV": 7.26}, {"dissociative attachment": "e⁻ + YOCl → YCl + O⁻", "eV": {"ωB97M-V": 5.02, "PBE0-D3(BJ)": 5.29, "r²SCAN-D4": 5.64, "B2GP-PLYP-D3(BJ)": 5.21, "CCSD(T)": 5.09}, "agreement": "They agree on its sign, and span 0.62 eV (12% of ωB97M-V's).", "of_which_eV": {"zero-point": -0.06, "spin–orbit": 0.0}, "dissociation_energy_of_YOCl⁻_into_these_in_ωB97M-V_eV": 6.3}, {"ion pair": "e⁻ + YOCl → YCl⁺ + O⁻ + e⁻", "eV": {"ωB97M-V": 11.62, "PBE0-D3(BJ)": 11.66, "r²SCAN-D4": 11.83, "B2GP-PLYP-D3(BJ)": 11.73, "CCSD(T)": 11.76}, "agreement": "They agree on its sign, and span 0.21 eV (2% of ωB97M-V's).", "of_which_eV": {"zero-point": -0.06, "spin–orbit": 0.0}}]}, {"parts": [{"species": "YO", "name": "yttrium monoxide", "spins": {"YO": "doublet", "YO⁺": "singlet", "YO⁻": "singlet"}, "in_ωB97M-V_eV": {"adiabatic ionisation energy": 5.99, "adiabatic electron affinity": 1.32}}, {"species": "Cl", "name": "chlorine atom", "spins": {"Cl": "doublet", "Cl⁺": "triplet", "Cl⁻": "singlet"}, "in_ωB97M-V_eV": {"adiabatic ionisation energy": 12.99, "adiabatic electron affinity": 3.59}}], "thresholds": [{"bond dissociation energy at 0 K": "YOCl → YO + Cl", "eV": {"ωB97M-V": 4.79, "PBE0-D3(BJ)": 4.65, "r²SCAN-D4": 4.75, "B2GP-PLYP-D3(BJ)": 4.66, "CCSD(T)": 4.63}, "agreement": "They agree on its sign, and span 0.16 eV (3% of ωB97M-V's).", "of_which_eV": {"zero-point": -0.03, "spin–orbit": -0.04}}, {"dissociative ionisation": "e⁻ + YOCl → YO⁺ + Cl + 2 e⁻", "eV": {"ωB97M-V": 10.78, "PBE0-D3(BJ)": 10.77, "r²SCAN-D4": 10.81, "B2GP-PLYP-D3(BJ)": 10.79, "CCSD(T)": 10.74}, "agreement": "They agree on its sign, and span 0.07 eV (1% of ωB97M-V's).", "of_which_eV": {"zero-point": -0.02, "spin–orbit": -0.04}, "dissociation_energy_of_YOCl⁺_into_these_in_ωB97M-V_eV": 1.98}, {"dissociative ionisation": "e⁻ + YOCl → YO + Cl⁺ + 2 e⁻", "eV": {"ωB97M-V": 17.77, "PBE0-D3(BJ)": 17.62, "r²SCAN-D4": 17.78, "B2GP-PLYP-D3(BJ)": 17.55, "CCSD(T)": 17.53}, "agreement": "They agree on its sign, and span 0.25 eV (1% of ωB97M-V's).", "of_which_eV": {"zero-point": -0.03, "spin–orbit": -0.01}, "dissociation_energy_of_YOCl⁺_into_these_in_ωB97M-V_eV": 8.98}, {"dissociative attachment": "e⁻ + YOCl → YO⁻ + Cl", "eV": {"ωB97M-V": 3.47, "PBE0-D3(BJ)": 3.47, "r²SCAN-D4": 3.66, "B2GP-PLYP-D3(BJ)": 3.42, "CCSD(T)": 3.25}, "agreement": "They agree on its sign, and span 0.41 eV (12% of ωB97M-V's).", "of_which_eV": {"zero-point": -0.03, "spin–orbit": -0.04}, "dissociation_energy_of_YOCl⁻_into_these_in_ωB97M-V_eV": 4.75}, {"dissociative attachment": "e⁻ + YOCl → YO + Cl⁻", "eV": {"ωB97M-V": 1.2, "PBE0-D3(BJ)": 1.13, "r²SCAN-D4": 1.18, "B2GP-PLYP-D3(BJ)": 1.16, "CCSD(T)": 1.1}, "agreement": "They agree on its sign, and span 0.10 eV (8% of ωB97M-V's).", "of_which_eV": {"zero-point": -0.03, "spin–orbit": 0.0}, "dissociation_energy_of_YOCl⁻_into_these_in_ωB97M-V_eV": 2.48}, {"ion pair": "e⁻ + YOCl → YO⁺ + Cl⁻ + e⁻", "eV": {"ωB97M-V": 7.19, "PBE0-D3(BJ)": 7.25, "r²SCAN-D4": 7.24, "B2GP-PLYP-D3(BJ)": 7.28, "CCSD(T)": 7.22}, "agreement": "They agree on its sign, and span 0.09 eV (1% of ωB97M-V's).", "of_which_eV": {"zero-point": -0.02, "spin–orbit": 0.0}}]}], "notes": ["In ωB97M-V the lowest dissociative ionisation here is e⁻ + YOCl → YO⁺ + Cl + 2 e⁻, at 10.78 eV. It's the lowest in the other methods too.", "In ωB97M-V the lowest dissociative attachment here is e⁻ + YOCl → YO + Cl⁻, at 1.20 eV. It's the lowest in the other methods too."]}, "structures": [{"species": "YOCl", "spin": "singlet", "starts_relaxed": {"by the learned potential": 8, "by DFT": 5}, "in_ωB97X-D3(BJ)": {"parts": [{"part": "Y", "count": 1, "Hirshfeld_charge_e": 0.98}, {"part": "O", "count": 1, "distances_Å": {"Y–O": 1.797}, "Hirshfeld_charge_e": -0.61}, {"part": "Cl", "count": 1, "distances_Å": {"Y–Cl": 2.5}, "Hirshfeld_charge_e": -0.37}], "angles_degrees": {"Cl–Y–O": [121]}, "zero_point_energy_eV": 0.084, "harmonic_wavenumbers_cm⁻¹": "127 348 882", "atoms_Å": "Y 0.000 0.000 0.000; O -0.305 -1.765 0.150; Cl 1.972 1.076 1.098"}}, {"species": "YOCl⁺", "spin": "doublet", "⟨S²⟩_in_ωB97M-V": 0.76, "starts_relaxed": {"by the learned potential": 20, "by DFT": 8}, "in_ωB97X-D3(BJ)": {"parts": [{"part": "Y", "count": 1, "Hirshfeld_charge_e": 1.39, "Hirshfeld_spin": 0.04}, {"part": "O", "count": 1, "distances_Å": {"Y–O": 2.0}, "Hirshfeld_charge_e": -0.24, "Hirshfeld_spin": 0.93}, {"part": "Cl", "count": 1, "distances_Å": {"Y–Cl": 2.337}, "Hirshfeld_charge_e": -0.15, "Hirshfeld_spin": 0.02}], "angles_degrees": {"Cl–Y–O": [110]}, "zero_point_energy_eV": 0.073, "harmonic_wavenumbers_cm⁻¹": "102 442 639", "atoms_Å": "Y 0.000 0.000 0.000; O -0.016 -1.997 0.100; Cl 2.029 0.817 0.822"}}, {"species": "YOCl⁻", "spin": "doublet", "⟨S²⟩_in_ωB97M-V": 0.75, "starts_relaxed": {"by the learned potential": 20, "by DFT": 8}, "in_ωB97X-D3(BJ)": {"parts": [{"part": "Y", "count": 1, "Hirshfeld_charge_e": 0.14, "Hirshfeld_spin": 0.98}, {"part": "O", "count": 1, "distances_Å": {"Y–O": 1.839}, "Hirshfeld_charge_e": -0.69, "Hirshfeld_spin": 0.0}, {"part": "Cl", "count": 1, "distances_Å": {"Y–Cl": 2.583}, "Hirshfeld_charge_e": -0.45, "Hirshfeld_spin": 0.02}], "angles_degrees": {"Cl–Y–O": [117]}, "zero_point_energy_eV": 0.077, "harmonic_wavenumbers_cm⁻¹": "137 291 812", "atoms_Å": "Y 0.000 0.000 0.000; O -0.176 -1.809 0.280; Cl 2.040 1.171 1.065"}}], "run_times": ["search over shapes, conformers and spins, with the learned potential OrbMol-v2, 2 runs (2 to 3 atoms): 12 to 24 s each on 4 vCPUs (AMD EPYC).", "ωB97X-D3(BJ) relaxations of a neutral species, with its vibrations, and its single points in four functionals and with spin–orbit coupling, and its ions at that structure, its Hartree–Fock orbitals and its dipole in small fields, in PySCF, 5 runs (1 to 3 atoms): 20 to 257 s each on 4 vCPUs (AMD EPYC).", "CCSD(T) in a quadruple-zeta basis, in PySCF, 3 runs (3 atoms): 81 to 190 s each on 8 vCPUs (AMD EPYC).", "search over the ions' shapes, conformers and spins, with the learned potential OrbMol-v2 (3 atoms): 18 s on 4 vCPUs (AMD EPYC).", "ωB97X-D3(BJ) relaxations of a cation, with its vibrations, and its single points in four functionals and with spin–orbit coupling, in PySCF, 5 runs (1 to 3 atoms): 7 to 170 s each on 4 vCPUs (AMD EPYC, Intel Xeon).", "ωB97X-D3(BJ) relaxations of an anion, with its vibrations, and its single points in four functionals and with spin–orbit coupling, in PySCF, 5 runs (1 to 3 atoms): 10 to 324 s each on 4 vCPUs (AMD EPYC).", "CCSD(T) in a quadruple-zeta basis, in PySCF, 12 runs (1 to 2 atoms): 5 to 194 s each on 4 vCPUs (AMD EPYC)."]}